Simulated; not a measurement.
{"film": "amorphous In–Zn oxide (In:Zn = 1:5)", "defect": "none", "method": "Plane-wave PAW DFT in VASP 6.6.1, with the potentials In_d, Ga_d_GW, Zn, O and H, at 450 eV, in a periodic amorphous cell of about 72 metal atoms, made self-consistent at the one k-point (¼, ¼, ¼). Each run begins with a rough one in PBEsol, which in a charged cell gives a BRMIX warning, as it starts from neutral atoms. Every run is a single point at a structure that r²SCAN relaxed in our DFT code, in a cell that a learned potential had quenched. r²SCAN and LAK are meta-GGAs, and HSE06 is a screened hybrid. A shift is a core electron's binding energy, as XPS sees it, less its element's mean in the perfect cell. An initial-state shift has no hole, and is that of the depth of r²SCAN's 1s level, for the metals too. A shift with the hole comes from the cost in total energy of taking an electron from one atom's O 1s, In 3d, Ga 2p or Zn 2p shell and out of the cell, while the valence electrons relax, without spin, and the atoms and the other core electrons are held. That cost less the 1s level's depth is set against its mean over eight O, or two atoms of that metal, drawn at random from the perfect cell, and the difference is added to the initial-state shift. So a cell's drawn atoms of one element have the same mean shift in every method, and the methods' agreement on the metals is partly by construction. The crystals were relaxed in r²SCAN in VASP, and then run likewise. In, Ga and Zn count as bonded to O within 2.65, 2.35 and 2.5 Å, and to H within 2.45, 2.2 and 2.25, and H to O within 1.3.", "film's_making": "The film is modelled by 6 cubic, periodic and stoichiometric cells of 150 atoms, with no surface and no hydrogen of their own. A learned potential cooled each from a melt, at 30 K/ps from 1,900 to 700 K, at no pressure. Most compositions were cooled more slowly, but those like this one then tend to crystallise. 2 more of this film's cells were dropped for beginning to crystallise. r²SCAN relaxed the cells to zero pressure, though a cube keeps a shear stress of about 1 GPa, and aged them: it put a vacancy (neutral, and +2) or a proton at each O, or a hydride beside each metal atom, relaxed, undid that and relaxed again, and kept any form that was over 0.04 eV lower with no O–O or metal–metal bond. A wider search can still find lower ones. A sputtered or ALD film isn't made so, and its structure may differ.", "known_errors": "An initial-state shift can have the wrong sign beside a defect: in our first 450 or so defects, r²SCAN's hole added 0.4 to 1.0 eV at a hydroxyl, and took 0.3 to 1.0 eV from a metal with trapped electrons, 0.2 ± 0.1 from a hydride's metal and 0.1 ± 0.2 from an O beside a vacancy. Beside a charged defect that was alone, with no free carriers, the shifts would be roughly 0.2 eV higher for each positive charge and lower for each negative one, which can be 100% of them, and that isn't added. The few drawn atoms leave the zero of the shifts with a hole unsure by about 0.04 eV, or 8% of a shift of 0.5 eV. In five defects' cells, a cutoff of 600 eV or four k-points moved r²SCAN's shifts by at most 0.01 eV, or 2% of their mean size. Between gases, such shifts were within about 5% of those of PySCF with all electrons, though each metal had only two or three gases. No larger cell was tried, and no second code has repeated a film.", "lab_check": "Against hydroxyls' measured O 1s shifts in eight crystalline hydroxides and oxyhydroxides, r²SCAN's were 14% (0.16 eV) off on average, mostly too small, which passes our bar of 25%. LAK's and HSE06's were 12% off. In amorphous InGaZnO₄, ZnGa₂O₄ and ZnAl₂O₄, seven separations of O 1s from a metal's line, less the same in that metal's own oxide, were 92% (0.23 eV) off in r²SCAN, which misses that bar, though the sources themselves scatter by 0.1 to 0.3 eV. The shifts of metal–metal bonds in GaSe and InSe had the right sign and were 33% too small, but are too few for a test. No shift at a vacancy or a hydride was checked.", "series": "XPS shifts: perfect cells of amorphous In–Zn oxide (In:Zn = 1:5)", "cell": {"name": "cell 1", "atoms": "In12 Zn60 O78", "side_Å": 12.31, "film's_density_g/cm³": 5.92}, "atoms": [{"line": "In 3d of atom 4", "neighbours": "O at 2.09, 2.18, 2.20, 2.22, 2.24 and 2.25 Å; nearest metal Zn at 2.79 Å", "initial-state_shift_in_r²SCAN_eV": -0.31, "shift_with_the_hole_eV": {"r²SCAN": -0.29, "LAK": -0.3, "HSE06": -0.31}}, {"line": "In 3d of atom 7", "neighbours": "O at 2.08, 2.09, 2.17, 2.18 and 2.25 Å; nearest metal Zn at 2.92 Å", "initial-state_shift_in_r²SCAN_eV": -0.12, "shift_with_the_hole_eV": {"r²SCAN": -0.14, "LAK": -0.13, "HSE06": -0.13}}, {"line": "Zn 2p of atom 19", "neighbours": "O at 1.90, 2.01, 2.02 and 2.11 Å; nearest metal Zn at 2.79 Å", "initial-state_shift_in_r²SCAN_eV": 0.19, "shift_with_the_hole_eV": {"r²SCAN": 0.25, "LAK": 0.27, "HSE06": 0.27}}, {"line": "Zn 2p of atom 52", "neighbours": "O at 1.87, 1.94, 1.94 and 2.08 Å; nearest metal Zn at 2.68 Å", "initial-state_shift_in_r²SCAN_eV": -0.13, "shift_with_the_hole_eV": {"r²SCAN": -0.19, "LAK": -0.22, "HSE06": -0.21}}, {"line": "O 1s of atom 85", "neighbours_(and_how_many_O_each_metal_has)": "Zn at 1.92 Å (4 O), Zn at 1.98 Å (4 O), Zn at 2.01 Å (4 O), In at 2.25 Å (5 O)", "initial-state_shift_in_r²SCAN_eV": 0.06, "shift_with_the_hole_eV": {"r²SCAN": 0.01, "LAK": 0.02, "HSE06": 0.03}}, {"line": "O 1s of atom 86", "neighbours_(and_how_many_O_each_metal_has)": "Zn at 1.96 Å (4 O), Zn at 2.00 Å (5 O), In at 2.16 Å (6 O), In at 2.18 Å (6 O)", "initial-state_shift_in_r²SCAN_eV": -0.23, "shift_with_the_hole_eV": {"r²SCAN": -0.27, "LAK": -0.27, "HSE06": -0.27}}, {"line": "O 1s of atom 87", "neighbours_(and_how_many_O_each_metal_has)": "Zn at 1.93 Å (4 O), Zn at 1.97 Å (4 O), In at 2.08 Å (5 O)", "initial-state_shift_in_r²SCAN_eV": -0.24, "shift_with_the_hole_eV": {"r²SCAN": -0.32, "LAK": -0.3, "HSE06": -0.31}}, {"line": "O 1s of atom 99", "neighbours_(and_how_many_O_each_metal_has)": "Zn at 1.90 Å (4 O), Zn at 1.92 Å (4 O), Zn at 1.96 Å (4 O), In at 2.22 Å (5 O)", "initial-state_shift_in_r²SCAN_eV": 0.6, "shift_with_the_hole_eV": {"r²SCAN": 0.65, "LAK": 0.66, "HSE06": 0.68}}, {"line": "O 1s of atom 120", "neighbours_(and_how_many_O_each_metal_has)": "Zn at 1.92 Å (4 O), Zn at 1.98 Å (4 O), In at 2.18 Å (6 O), In at 2.20 Å (6 O)", "initial-state_shift_in_r²SCAN_eV": -0.22, "shift_with_the_hole_eV": {"r²SCAN": -0.23, "LAK": -0.23, "HSE06": -0.23}}, {"line": "O 1s of atom 122", "neighbours_(and_how_many_O_each_metal_has)": "Zn at 1.92 Å (5 O), Zn at 1.93 Å (4 O), Zn at 1.95 Å (4 O), Zn at 2.06 Å (5 O)", "initial-state_shift_in_r²SCAN_eV": -0.63, "shift_with_the_hole_eV": {"r²SCAN": -0.52, "LAK": -0.56, "HSE06": -0.58}}, {"line": "O 1s of atom 128", "neighbours_(and_how_many_O_each_metal_has)": "Zn at 1.95 Å (4 O), Zn at 1.96 Å (4 O), Zn at 1.98 Å (4 O), Zn at 2.04 Å (4 O)", "initial-state_shift_in_r²SCAN_eV": 0.23, "shift_with_the_hole_eV": {"r²SCAN": 0.25, "LAK": 0.23, "HSE06": 0.25}}, {"line": "O 1s of atom 142", "neighbours_(and_how_many_O_each_metal_has)": "Zn at 1.94 Å (4 O), Zn at 1.96 Å (4 O), Zn at 2.00 Å (4 O), In at 2.20 Å (6 O)", "initial-state_shift_in_r²SCAN_eV": 0.17, "shift_with_the_hole_eV": {"r²SCAN": 0.18, "LAK": 0.19, "HSE06": 0.17}}], "initial-state_shifts_of_all_its_atoms_in_r²SCAN_eV": {"In": {"atoms": 12, "standard_deviation": 0.18, "least": -0.31, "most": 0.21, "mean_by_neighbours,_where_three_or_more_have_them": {"the 8 with 5 O": 0.09, "the 4 with 6 O": -0.17}}, "Zn": {"atoms": 60, "standard_deviation": 0.29, "least": -0.59, "most": 0.95, "mean_by_neighbours,_where_three_or_more_have_them": {"the 53 with 4 O": 0.02, "the 7 with 5 O": -0.18}}, "O": {"atoms": 78, "standard_deviation": 0.31, "least": -0.75, "most": 1.0, "mean_by_neighbours,_where_three_or_more_have_them": {"the 9 with In2Zn2": 0.07, "the 4 with InZn2": -0.46, "the 32 with InZn3": 0.04, "the 25 with Zn4": -0.04, "the 3 with Zn5": 0.3}}}, "mean_binding_energy_of_O_1s_less_a_metal_line's,_less_the_same_in_its_crystalline_oxide_eV": {"In 3d, against In₂O₃": {"r²SCAN": -0.05, "LAK": -0.08, "HSE06": -0.09}, "Zn 2p, against ZnO": {"r²SCAN": -0.37, "LAK": -0.35, "HSE06": -0.35}}, "mean_seconds_for_one_hole_on_16_vCPUs,_with_the_last_two_starting_from_r²SCAN's_orbitals": {"the start in PBEsol": 173, "r²SCAN": 284, "LAK": 447, "HSE06": 2048}, "run_times": ["r²SCAN ground state, with core levels and field gradients, in VASP (150 atoms): 479 s on 16 vCPUs (AMD EPYC).", "single points with a core hole in r²SCAN, then LAK, then HSE06, in VASP, 12 runs (150 atoms): 1,997 to 3,565 s each on 16 vCPUs (AMD EPYC, Intel Xeon).", "LAK ground state, with core levels and field gradients, in VASP (150 atoms): 378 s on 16 vCPUs (AMD EPYC).", "HSE06 ground state, with core levels and field gradients, in VASP (150 atoms): 2,407 s on 16 vCPUs (Intel Xeon)."]}